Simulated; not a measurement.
{"formula": "Sb2S3", "space_group": "C2/m", "property": "a calculation that gave no result", "of": {"calculation": "a search for hops in a learned potential", "settings": {"ion": "S", "by": "interstitial"}}, "method": {"name": "a search for hops in a learned potential, for the crystal as relaxed in r²SCAN+rVV10", "program": "UPET 0.3.1, and the DFT code"}, "notes": ["The remaining notes are on the crystal's structure and ground state.", "The gap in r²SCAN+rVV10 is typically 20 to 30% too narrow, by our tests."], "caution": "The crystal's structure or ground state is in some doubt; see the notes after the results.", "structure": {"cell": {"a": 14.374, "b": 3.793, "c": 9.482, "beta": 97.82}, "sites": [["Sb", "4i", 0.0068, 0, 0.2928], ["Sb", "4i", 0.2461, 0, 0.6832], ["S", "4i", 0.1509, 0, 0.1715], ["S", "4i", 0.3533, 0, 0.5034], ["S", "4i", 0.4301, 0, 0.1468]], "relaxed_in": "r²SCAN+rVV10", "starting_structure": "a guess, made by putting other elements into another crystal's structure, and relaxing or resizing it with learned potentials"}, "ground_state": {"method": "r²SCAN+rVV10", "program": "dft", "energy_above_hull_meV_per_atom": 41, "magnetic_order": "none"}, "notes_on_the_results": {"notes": ["No barrier is given for interstitial S, since the learned potential PET-MAD lets the extra S bond to another, as a neutral atom would and an ion wouldn't, so it may have missed the ion's own hops. So DFT had no sound path to calculate. The search ran in the learned potential PET-MAD, in a supercell of 50 atoms that repeats every 9.5 Å, with the crystal's lattice held. The interstitial and its saddles were then relaxed again in a cell of 300 atoms (19.0 Å), whose energies are given. The potential has no notion of charge. The interstitial can rest in several forms. Form A is at (0.81, 0.50, 0.10), with 2 Sb at 2.94 Å, 1 S at 2.03 Å and 1 more S at 2.81 Å. Form B, which is 0.12 eV higher, is a pair of S atoms 2.03 Å apart that share one S3 site. Form C, which is 0.12 eV higher, is a pair of S atoms 2.03 Å apart that share one S3 site. Form D, which is 0.42 eV higher, is a pair of S atoms 2.03 Å apart that share one S1 site. Form E, which is 0.48 eV higher, is a pair of S atoms 2.07 Å apart that share one S1 site. Form G, which is 0.68 eV higher, is a pair of S atoms 1.99 Å apart that share one S2 site. Form F is 0.63 eV higher. Energies are counted from the interstitial's lowest form. The interstitial's lowest hops are one from form B to form C, of 1.31 Å, with its saddle at 0.15 eV; one from form A to form C, in which 2 atoms move together, by 1.26 and 1.07 Å, at 0.35 eV; one from form D to form E, of 0.77 Å, at 0.55 eV; one from form C to form C, in which 3 atoms move together, by 2.03, 1.01 and 1.01 Å, at 0.55 eV (1.23 in the smaller cell); one from form E to form E, of 1.38 Å along b, at 0.57 eV. Of 40 candidate hops, 21 were followed to a saddle, and 5 of those proved to be several hops in a row. The search dropped 10 of the 40 beforehand, for lying over about 5 eV halfway or for sliding to another resting place. As the potential relaxes them, without DFT, the hops that it followed to a saddle cross the crystal along b at 0.59 eV. That figure doesn't count as a value. Every barrier, place, length and energy here, but the perfect crystal's, comes from structures that the learned potential relaxed and DFT didn't. In the supercell the potential has 0.64 eV for the saddle that limits its own easiest path, and on the same structures, with no atom moved, a second potential, PET-OMat, has 0.65 eV.", "The remaining notes are on the crystal's structure and ground state.", "Started from a learned potential's guess instead, DFT relaxes the crystal into another form, with space group C2/m and 24.91 Å³ per atom, which is 13 meV per atom lower.", "The crystal lies 41 meV per atom above another structure of this formula, one from the Materials Project in space group Pnma."]}, "run_times": {"this_calculation": ["The learned potential PET-MAD, relaxations and nudged elastic bands for an interstitial's hops, then single points of the smaller cell in PET-OMat (51 atoms, at least 21 paths, minima and saddles relaxed again with 301 atoms): 3.2 h on 16 vCPUs (AMD EPYC)."]}}